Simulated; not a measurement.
{"material": "Pmc2₁ AlGaN₂(010) on Im-3m W(100)", "what": "A dielectric film's permittivity, and the inverse capacitance of its ideal interface, calculated in r²SCAN+rVV10", "check_against_measurements": "The interface capacitance from this method failed its check against measurements, so it is only an ideal, abrupt interface's and shouldn't be taken for a real device's. On six measured capacitors it did worse than guessing, being about 60 m²/F too low for two of amorphous Al₂O₃, for which sapphire stood in, and from 7 too low to 9 too high for the others. The permittivities were far better than guessing, but also missed the bars that were set beforehand: the static one through a few crystals with soft modes, and the electronic one narrowly.", "cell": {"method": "Both lattices are from r²SCAN+rVV10 in VASP, and the electrode is strained to fit the film. This is the pair's smallest fit, whose faces needn't be those that would grow. The learned potential PET-MAD, with D3's dispersion, relaxed 32 placings and chose the endings and how the two lie. r²SCAN+rVV10 in our DFT code then relaxed the stack to 0.01 eV/Å, within any symmetry that it nearly had, and with the electrode's last 3 Å held where that potential left it. The DFT runs have no spin. It wasn't searched for unstable modes, and nothing tests whether the two would react.", "film": {"bulk_lattice_lengths_A": [3.141, 5.435, 5.088], "atoms": 96, "thickness_between_outer_atoms_A": 20.3, "plane_at_the_interface_before_relaxing": "3 N and 3 Ga"}, "electrode": {"bulk_lattice_lengths_A": [3.159, 3.159, 3.159], "atoms": 35, "thickness_between_outer_atoms_A": 9.6, "plane_at_the_interface_before_relaxing": "5 W", "strain_in_the_plane": "−0.5% and −3.4%"}, "shortest_distance_across": "2.04 Å, from the electrode's W to the film's N"}, "warnings": ["The film is one ordered cell that stands in for an alloy, and its face is named on that cell's axes."], "definitions": "The permittivity is along the film's normal. For a film of thickness t, 1/C per area is t/(ε ε₀) plus this one interface's inverse capacitance, and a capacitor's other interface adds its own. t counts from where the film would begin if all its atoms had the density of its middle, and each Å by which that plane is moved into the film adds 11.29/ε m²/F. A negative value only means that the film acts thinner than t. The added oxide thickness is the same quantity in Å of SiO₂. The electrode's imperfect screening is included. A small part of that, the Fermi level's rise within its bands, was worked out from its levels outside the program. Here t counts from 1.15 Å above the electrode's highest atom. Our DFT code's own output counts t from the input's dielectric_boundary, midway between the two sides, and lacks that small part, so it prints another value.", "with_relaxed_ions": {"method": "r²SCAN+rVV10, on 8×2 k-points with 0.15 eV of Gaussian smearing. A charged sheet over the film draws in 3×10¹² electrons per cm², and the values come from a straight line through the potential's change in the film. The ions relax in its field, at 0 K, with the film free along its normal and in shear but clamped in its plane. Constant forces cancel those that the first relaxation left.", "program": "Our DFT code (PAW, 500 eV)", "known_error": "The permittivity was a median of 4% from measurements at room temperature, on 39 crystals, but four of the five measured above 30 came out 18 to 110% too high. The inverse capacitance failed its check, and in trials on about 40 stacks a thicker film, a tighter relaxation or an electrode's finer k-mesh moved it by up to 0.8 m²/F, but for one that then fell into another structure.", "warnings": ["Some of these results are doubtful; see the notes after them."], "errors_from_the_lines_bend_and_any_leak_alone": {"permittivity": 0.2, "inverse_capacitance_m2_per_F": 0.3}, "static_permittivity": 8.76, "inverse_interface_capacitance_m2_per_F": -0.5, "added_oxide_thickness_A": -0.2, "notes_on_the_results": {"warnings": ["The gate stack's results may be inaccurate because the permittivity varies by 2.0% near the middle of the film. Use a thicker film of one material."]}}, "with_frozen_ions": {"method": "r²SCAN+rVV10, on 8×2 k-points with 0.15 eV of Gaussian smearing. A charged sheet over the film draws in 3×10¹² electrons per cm², and the values come from a straight line through the potential's change in the film. The ions are frozen.", "program": "Our DFT code (PAW, 500 eV)", "known_error": "The permittivity was 5% too high on average, against 36 measured crystals. This inverse capacitance wasn't compared with measurements. A k-mesh twice as fine moved it by up to 0.3 m²/F on ten electrodes. VASP repeated it within 0.5 on five of the six stacks that had a value in both codes.", "warnings": ["Some of these results are doubtful; see the notes after them."], "errors_from_the_lines_bend_and_any_leak_alone": {"permittivity": 0.06, "inverse_capacitance_m2_per_F": 0.3}, "electronic_permittivity": 4.75, "inverse_interface_capacitance_m2_per_F": -0.7, "added_oxide_thickness_A": -0.2, "notes_on_the_results": {"warnings": ["The gate stack's results may be inaccurate because the permittivity varies by 1.2% near the middle of the film. Use a thicker film of one material."]}}, "bulk_crystal": {"method": "The dielectric response of the film's bulk crystal in r²SCAN+rVV10, along the film's normal, at 0 K and in a fixed cell", "program": "our DFT code", "known_error": "Against measurements, the electronic value was 5% too high on average (41 crystals). The static one was a median of 5% off (43), but up to 60% too high where a mode is soft, and over three times too high in rutile.", "pressure_at_this_lattice_GPa": -0.4, "static_permittivity": 8.62, "electronic_permittivity": 4.74}, "structure": {"about": "As relaxed above. The first 96 atoms are the film's.", "cell_in_the_plane_A": [[3.141, 0.0], [0.0, 15.263]], "symbols": "Ga N Al N N Al N Ga Ga N Al N N Al N Ga Ga N Al N N Al N Ga Ga N Al N N Al N Ga Ga N Al N N Al N Ga Ga N Al N N Al N Ga Ga N Al N N Al N Ga Ga N Al N N Al N Ga Ga N Al N N Al N Ga Ga N Al N N Al N Ga Ga N Al N N Al N Ga Ga N Al N N Al N Ga W W W W W W W W W W W W W W W W W W W W W W W W W W W W W W W W W W W", "positions_A": "3.14 -0.08 37.26; 0.00 1.71 37.46; 1.57 2.29 36.71; 1.57 4.18 36.59; 1.57 1.66 34.86; 1.57 -0.22 34.78; 3.14 4.27 33.94; 3.14 2.30 33.93; 0.00 -0.23 32.09; 0.00 1.73 32.06; 1.57 2.31 31.19; 1.57 4.20 31.15; 1.57 1.66 29.42; 1.57 -0.23 29.39; 0.00 4.27 28.50; 0.00 2.31 28.49; 0.00 -0.23 26.67; 0.00 1.73 26.63; 1.57 2.31 25.76; 1.57 4.20 25.69; 1.57 1.66 24.00; 1.57 -0.23 23.97; 0.00 4.28 23.00; 0.00 2.32 23.06; 3.14 -0.22 21.24; 0.00 1.74 21.22; 1.57 2.32 20.34; 1.57 4.20 20.11; 1.57 1.55 18.68; 1.57 14.94 18.53; 3.14 4.55 17.19; 0.00 1.86 17.62; 3.14 5.00 37.26; 0.00 6.80 37.46; 1.57 7.37 36.71; 1.57 9.26 36.60; 1.57 6.75 34.86; 1.57 4.86 34.77; 3.14 9.35 33.95; 3.14 7.39 33.94; 0.00 4.86 32.08; 0.00 6.81 32.06; 1.57 7.39 31.19; 1.57 9.28 31.16; 1.57 6.74 29.42; 1.57 4.85 29.38; 0.00 9.35 28.52; 0.00 7.39 28.49; 0.00 4.85 26.64; 0.00 6.81 26.63; 1.57 7.39 25.76; 1.57 9.28 25.74; 1.57 6.74 24.00; 1.57 4.85 23.90; 0.00 9.35 23.09; 0.00 7.39 23.07; 3.14 4.85 21.11; 0.00 6.81 21.22; 1.57 7.40 20.37; 1.57 9.29 20.28; 1.57 6.74 18.64; 1.57 4.88 18.28; 3.14 9.38 17.57; 0.00 7.33 17.68; 3.14 10.09 37.26; 0.00 11.89 37.47; 1.57 12.46 36.71; 1.57 14.35 36.60; 1.57 11.83 34.86; 1.57 9.95 34.78; 3.14 14.44 33.95; 3.14 12.47 33.94; 0.00 9.94 32.09; 0.00 11.90 32.07; 1.57 12.48 31.21; 1.57 14.37 31.16; 1.57 11.83 29.44; 1.57 9.94 29.39; 0.00 14.45 28.53; 0.00 12.49 28.51; 0.00 9.94 26.67; 0.00 11.90 26.66; 1.57 12.48 25.79; 1.57 14.38 25.74; 1.57 11.82 24.04; 1.57 9.93 23.97; 0.00 14.45 23.10; 0.00 12.49 23.12; 3.14 9.94 21.23; 0.00 11.89 21.29; 1.57 12.47 20.44; 1.57 14.35 20.31; 1.57 11.83 18.71; 1.57 9.95 18.50; 3.14 14.58 17.52; 0.00 12.37 17.69; 0.00 2.98 6.00; 1.57 4.51 7.45; 3.14 2.98 9.09; 1.57 4.50 10.68; 3.14 2.97 12.29; 1.57 4.52 13.85; 3.14 5.98 15.46; 0.00 15.19 6.00; 1.57 1.46 7.45; 3.14 15.20 9.09; 1.57 1.46 10.69; 3.14 15.22 12.31; 1.57 1.47 13.97; 3.14 3.17 15.48; 0.00 12.14 6.00; 1.57 13.67 7.45; 3.14 12.14 9.08; 1.57 13.68 10.68; 3.14 12.14 12.22; 1.57 13.70 13.89; 3.14 15.22 15.55; 0.00 9.09 6.00; 1.57 10.61 7.45; 3.14 9.08 9.08; 1.57 10.61 10.67; 3.14 9.06 12.28; 1.57 10.57 13.86; 3.14 12.10 15.20; 0.00 6.03 6.00; 1.57 7.56 7.45; 3.14 6.03 9.08; 1.57 7.56 10.67; 3.14 6.04 12.27; 1.57 7.55 13.92; 3.14 8.97 15.57"}, "run_times": ["structure search with the learned potential PET-MAD and D3 (131 atoms): 229 s on 16 vCPUs (AMD EPYC).", "r²SCAN+rVV10 relaxation of the stack in our DFT code (131 atoms): 581 s on 16 vCPUs (AMD EPYC).", "r²SCAN+rVV10 gating of the stack with frozen ions in our DFT code (131 atoms): 689 s on 16 vCPUs (AMD EPYC).", "r²SCAN+rVV10 gating of the stack with relaxed ions in our DFT code (131 atoms): 1,256 s on 32 vCPUs (AMD EPYC).", "r²SCAN+rVV10 dielectric response of the bulk crystal in our DFT code (8 atoms): 27 s on 16 vCPUs (AMD EPYC)."]}